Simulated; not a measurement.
{"material": "amorphous SiO₂/largely crystalline HfO₂ with an oxide layer of 50% Ge and 50% Ti", "family": "dipole layers between amorphous silica and largely crystalline hafnia", "design": {"dopant": "Ge", "codopant": "Ti", "share": 50}, "added_cations_1e14_per_cm2": {"Ge": 3.63, "Ti": 3.63}, "method": "Learned potentials made this structure. NEP89 quenched the two films, and PET-MAD relaxed them, and then, with every mass set to 25 u, melted the middle of the stack at 5000 K, held it at 3200 K for 4.5 ps, cooled it to 1400 K in 9 ps and then to 100 K, and relaxed it. r²SCAN at 500 eV (PAW, Γ point, dipole correction) then relaxed it for up to 12 steps, towards 0.12 eV/Å. Atoms tagged 0 stayed where the potentials put them, and those tagged 2 moved as one body. The undoped stacks' and crystalline oxides' values were calculated beforehand in the DFT code, with the same PAW files. A threshold shift is the vacuum step of a blank, which is the same stack with a layer of HfO₂, less this stack's.", "check_against_measurements": "This method missed its check: for six elements, differences between mean shifts were 0.32 V off, where 0.25 was allowed and predicting no change gives 0.44. That supports a large change's direction, and not its size. The other quantities are unchecked. No measured shift was compared for Ge. Measured with Ti alone, in other stacks: about +0.25 V for 1 nm of its oxide (Maeng et al., Applied Physics Letters 96, 082905, 2010).", "limits": "There is no silicon channel, gate metal or fixed charge, and the layer was put at the interface by hand. The potentials have no explicit long-range electrostatics. PET-MAD's energies favour large dipoles more than r²SCAN's do, so it probably exaggerates differences between layers. The slab's free faces can set its gap. The melt's height is fixed by an assumed volume for each oxide, which the added thickness mostly repeats.", "note": "This is one small glass. Its step scatters from glass to glass by 0.6 to 1.2 V, depending on the layer, so only the mean of many is a prediction. A state's shares are as the DFT code divides it among the atoms, and another division would give other shares.", "zero_of_the_shifts": "The blank only adds HfO₂ to HfO₂, which should shift nothing, yet its vacuum step lies 0.26 ± 0.05 V from that of the stack with no layer, for an unknown cause. So the zero of these shifts is unsure by about that much, and those from the blank were mostly more negative than the measured ones. This layer's mean shift is negative from the blank and positive from the stack with no layer, so the calculation doesn't show which way it moves a threshold.", "threshold_shift_of_all_cells_V": {"mean": -0.12, "standard_error": 0.07, "cells": 124, "mean_from_the_stack_with_no_layer": 0.134}, "r2SCAN": {"vacuum_step_hafnia_less_silica_eV": -1.802, "slab_gap_eV": 3.229, "highest_filled_state_shares": {"Si": 0.0, "O": 0.95, "Hf": 0.02, "Ti": 0.01, "Ge": 0.02}, "lowest_empty_state_shares": {"Si": 0.0, "O": 0.21, "Hf": 0.05, "Ti": 0.74, "Ge": 0.0}, "threshold_shift_V": 0.024, "largest_force_left_eV_per_angstrom": 0.087, "dopants": {"Ge": {"effective_coordination_number": 4.16, "oxygen_bond_angstrom": 1.763, "share_of_its_oxygens_on_Si": 0.36, "share_of_its_oxygens_on_Hf": 0.36}, "Ti": {"effective_coordination_number": 4.44, "oxygen_bond_angstrom": 1.865, "share_of_its_oxygens_on_Si": 0.33, "share_of_its_oxygens_on_Hf": 0.67}}, "Si_O_Si_bridges": 42, "oxygens_on_one_Si": 12, "O_O_bonds": 0}, "structure_from_the_learned_potentials": {"cell_angstrom": [10.5, 10.5, 29.0], "elements": "Si O O Si O O O O O O O O O O Si O O O O Si O Si O Si O O O Si O O Si O Si Si O O O O O Si O O Si Si Si Si Si O O O O O O Si Si O O O Si Si Si Si O O O O O O Si Si O O O O O Hf O O Hf Hf O O O Hf Hf O Hf O Hf O O Hf O O O O O O O O O O Hf Hf O Hf O Hf Hf Hf O O Hf O O O O O O O O Hf O O O O O O Hf O O Hf O Hf Hf O Hf O Hf Hf Hf O O O Ti O Ti O Ti O O Ge O O O O Ge Ge O O O O O O Ti Ge O O", "tags": "011000001100101101111111010100100110011011101011111001101100001100000110122221121212221222111222221221211121111121112211121121211222111122212122111111111111111111111111", "positions_angstrom": [[5.218, 5.362, 7.996], [1.124, 6.35, 12.018], [8.702, 3.684, 9.33], [4.324, 3.213, 6.107], [1.137, 1.319, 5.922], [6.629, 0.207, 6.125], [0.399, 10.289, 8.077], [4.559, 6.758, 7.437], [3.17, 5.034, 9.604], [0.093, 10.468, 12.371], [2.836, 3.386, 5.465], [2.194, 7.564, 6.653], [0.782, 8.177, 10.032], [7.838, 1.337, 8.242], [2.126, 3.774, 9.206], [9.565, 6.129, 10.142], [4.456, 1.588, 6.236], [8.906, 9.065, 9.687], [4.371, 6.867, 11.274], [10.066, 2.961, 13.789], [5.665, 5.48, 9.515], [4.213, 9.973, 9.407], [3.084, 0.434, 10.022], [3.922, 4.607, 14.792], [0.028, 6.51, 5.504], [8.084, 10.22, 11.912], [10.154, 7.907, 7.658], [0.042, 7.094, 11.049], [5.563, 3.87, 5.231], [4.366, 4.037, 7.529], [9.299, 0.8, 11.84], [4.326, 9.26, 6.284], [7.028, 4.199, 5.932], [9.723, 4.894, 9.109], [7.662, 6.344, 15.808], [3.38, 8.829, 8.649], [7.637, 2.713, 6.141], [6.887, 7.944, 11.457], [6.764, 3.041, 13.282], [1.472, 2.885, 6.201], [1.093, 6.138, 14.724], [9.452, 7.892, 11.954], [5.277, 8.161, 11.693], [0.607, 7.782, 6.334], [1.403, 5.377, 13.302], [0.201, 0.11, 6.455], [8.285, 8.756, 11.209], [4.914, 4.318, 11.662], [9.17, 2.127, 12.733], [7.035, 3.721, 16.257], [8.597, 4.876, 18.066], [1.792, 2.91, 7.793], [9.182, 0.542, 6.144], [4.448, 5.415, 10.585], [8.206, 2.18, 9.576], [9.522, 5.233, 7.554], [6.903, 2.366, 10.504], [2.501, 2.807, 10.427], [10.381, 8.952, 8.89], [7.81, 1.194, 6.64], [5.103, 0.162, 6.677], [3.623, 8.076, 7.223], [0.716, 4.45, 9.463], [9.388, 1.346, 10.317], [5.194, 0.178, 8.285], [0.514, 9.245, 5.62], [6.644, 5.122, 7.228], [0.252, 3.848, 5.728], [9.777, 5.136, 5.967], [3.176, 1.56, 11.166], [2.952, 4.888, 13.51], [8.309, 4.967, 5.245], [1.817, 4.726, 18.291], [5.36, 8.529, 21.945], [5.362, 5.81, 21.76], [1.864, 7.064, 23.342], [1.863, 5.811, 21.76], [4.463, 10.397, 17.707], [8.793, 6.124, 19.669], [5.358, 1.809, 23.334], [7.148, 7.288, 19.898], [3.608, 0.516, 23.698], [6.744, 0.337, 17.939], [7.109, 9.647, 22.23], [0.111, 4.402, 22.248], [1.858, 3.284, 21.952], [5.376, 0.87, 19.508], [7.107, 2.956, 23.768], [8.857, 1.809, 23.336], [8.86, 3.287, 21.955], [1.772, 2.24, 18.065], [3.44, 3.399, 18.43], [0.078, 1.877, 19.87], [7.109, 8.211, 23.764], [1.854, 0.56, 21.747], [8.864, 5.815, 21.766], [8.857, 0.562, 21.747], [1.862, 8.531, 21.944], [0.12, 7.216, 19.994], [0.108, 2.956, 23.769], [5.358, 0.558, 21.746], [5.078, 5.714, 14.883], [3.61, 4.399, 22.24], [1.806, 0.774, 19.609], [10.483, 4.647, 20.06], [5.345, 6.306, 19.67], [3.612, 8.212, 23.763], [1.809, 6.119, 19.699], [5.745, 6.85, 16.348], [0.06, 3.406, 18.443], [5.577, 5.383, 17.893], [3.548, 1.917, 19.833], [5.361, 7.063, 23.343], [6.854, 1.193, 15.447], [5.239, 2.578, 18.083], [2.202, 9.47, 14.258], [7.107, 0.514, 23.703], [3.614, 5.767, 23.715], [4.692, 1.629, 11.699], [7.109, 9.939, 20.12], [9.137, 9.998, 18.178], [3.611, 9.647, 22.226], [7.03, 4.744, 20.084], [4.571, 3.11, 14.87], [7.111, 5.768, 23.72], [3.422, 7.274, 19.546], [8.861, 8.534, 21.952], [0.218, 9.875, 20.149], [8.747, 0.91, 19.606], [5.361, 3.283, 21.949], [0.118, 5.768, 23.724], [1.857, 1.809, 23.335], [3.037, 4.667, 16.192], [7.029, 3.496, 18.434], [7.371, 8.823, 18.384], [3.693, 4.704, 20.019], [0.112, 9.649, 22.228], [0.106, 0.514, 23.704], [8.863, 7.066, 23.349], [0.115, 8.637, 18.533], [7.11, 4.401, 22.246], [3.724, 9.861, 20.025], [3.608, 2.957, 23.764], [0.115, 8.212, 23.762], [8.561, 4.854, 16.072], [1.338, 7.118, 17.657], [1.435, 5.673, 16.468], [8.799, 2.402, 18.153], [1.301, 0.436, 13.611], [0.469, 1.812, 14.551], [4.635, 0.024, 15.089], [5.882, 2.874, 11.801], [5.0, 9.371, 10.661], [7.017, 2.053, 19.934], [9.035, 3.877, 14.614], [1.87, 9.717, 18.174], [3.864, 9.045, 14.604], [6.292, 2.741, 14.936], [3.979, 7.989, 16.03], [5.396, 7.932, 18.288], [6.675, 8.84, 16.338], [0.007, 4.551, 16.6], [2.388, 1.295, 12.54], [8.926, 7.516, 18.114], [3.619, 8.933, 18.37], [5.898, 10.486, 16.342], [0.545, 4.03, 13.055], [4.827, 8.492, 13.219]]}, "structure_after_r2SCAN": {"cell_angstrom": [10.5, 10.5, 29.0], "elements": "Si O O Si O O O O O O O O O O Si O O O O Si O Si O Si O O O Si O O Si O Si Si O O O O O Si O O Si Si Si Si Si O O O O O O Si Si O O O Si Si Si Si O O O O O O Si Si O O O O O Hf O O Hf Hf O O O Hf Hf O Hf O Hf O O Hf O O O O O O O O O O Hf Hf O Hf O Hf Hf Hf O O Hf O O O O O O O O Hf O O O O O O Hf O O Hf O Hf Hf O Hf O Hf Hf Hf O O O Ti O Ti O Ti O O Ge O O O O Ge Ge O O O O O O Ti Ge O O", "tags": "011000001100101101111111010100100110011011101011111001101100001100000110122221121212221222111222221221211121111121112211121121211222111122212122111111111111111111111111", "positions_angstrom": [[5.218, 5.362, 7.996], [1.074, 6.316, 11.913], [8.554, 3.743, 9.334], [4.324, 3.213, 6.107], [1.137, 1.319, 5.922], [6.629, 0.207, 6.125], [0.399, 10.289, 8.077], [4.559, 6.758, 7.437], [3.037, 5.09, 9.555], [-0.017, 10.516, 12.313], [2.836, 3.386, 5.465], [2.194, 7.564, 6.653], [0.778, 8.197, 10.032], [7.838, 1.337, 8.242], [2.057, 3.772, 9.201], [9.533, 6.159, 10.083], [4.456, 1.588, 6.236], [8.894, 9.059, 9.672], [4.292, 6.901, 11.215], [9.874, 2.967, 13.731], [5.591, 5.453, 9.53], [4.21, 9.978, 9.4], [3.062, 0.399, 10.046], [3.72, 4.607, 14.713], [0.028, 6.51, 5.504], [7.979, 10.189, 11.863], [10.154, 7.907, 7.658], [-0.003, 7.11, 11.001], [5.563, 3.87, 5.231], [4.366, 4.037, 7.529], [9.156, 0.804, 11.818], [4.326, 9.26, 6.284], [7.028, 4.199, 5.932], [9.657, 4.879, 9.108], [7.442, 6.461, 15.58], [3.38, 8.829, 8.649], [7.637, 2.713, 6.141], [6.854, 7.884, 11.431], [6.62, 3.244, 13.187], [1.472, 2.885, 6.201], [0.922, 6.161, 14.572], [9.415, 7.889, 11.931], [5.247, 8.153, 11.646], [0.607, 7.782, 6.334], [1.236, 5.334, 13.192], [0.201, 0.11, 6.455], [8.236, 8.728, 11.173], [4.716, 4.313, 11.6], [8.935, 2.085, 12.756], [6.806, 3.849, 16.114], [8.323, 5.059, 17.883], [1.792, 2.91, 7.793], [9.182, 0.542, 6.144], [4.318, 5.443, 10.537], [8.107, 2.223, 9.562], [9.522, 5.233, 7.554], [6.756, 2.37, 10.434], [2.536, 2.809, 10.379], [10.381, 8.952, 8.89], [7.81, 1.194, 6.64], [5.103, 0.162, 6.677], [3.623, 8.076, 7.223], [0.595, 4.309, 9.514], [9.286, 1.415, 10.332], [5.194, 0.178, 8.285], [0.514, 9.245, 5.62], [6.644, 5.122, 7.228], [0.252, 3.848, 5.728], [9.777, 5.136, 5.967], [3.129, 1.554, 11.16], [2.752, 4.8, 13.425], [8.309, 4.967, 5.245], [1.552, 4.878, 18.156], [5.09, 8.727, 21.757], [5.092, 6.008, 21.573], [1.594, 7.262, 23.154], [1.593, 6.009, 21.573], [4.196, 10.559, 17.513], [8.532, 6.309, 19.482], [5.088, 2.007, 23.146], [6.888, 7.473, 19.72], [3.339, 0.714, 23.511], [6.478, 0.501, 17.753], [6.84, 9.845, 22.043], [-0.159, 4.6, 22.06], [1.588, 3.482, 21.764], [5.111, 1.05, 19.317], [6.837, 3.154, 23.58], [8.587, 2.007, 23.148], [8.59, 3.485, 21.767], [1.503, 2.395, 17.881], [3.178, 3.564, 18.241], [-0.178, 2.054, 19.709], [6.84, 8.409, 23.576], [1.584, 0.759, 21.559], [8.594, 6.013, 21.579], [8.587, 0.76, 21.56], [1.592, 8.729, 21.756], [-0.141, 7.41, 19.812], [-0.162, 3.154, 23.582], [5.089, 0.756, 21.558], [4.848, 5.744, 14.764], [3.34, 4.597, 22.053], [1.544, 0.944, 19.414], [10.206, 4.839, 19.883], [5.081, 6.488, 19.492], [3.342, 8.411, 23.575], [1.543, 6.307, 19.52], [5.529, 6.949, 16.158], [-0.193, 3.562, 18.293], [5.353, 5.555, 17.72], [3.276, 2.088, 19.649], [5.091, 7.261, 23.155], [6.666, 1.272, 15.241], [4.982, 2.752, 17.916], [2.028, 9.456, 14.093], [6.837, 0.712, 23.515], [3.344, 5.966, 23.528], [4.626, 1.622, 11.747], [6.84, 10.128, 19.934], [8.873, 10.173, 18.004], [3.341, 9.845, 22.039], [6.77, 4.935, 19.912], [4.39, 3.126, 14.796], [6.841, 5.966, 23.533], [3.154, 7.455, 19.38], [8.591, 8.732, 21.765], [-0.048, 10.056, 19.955], [8.483, 1.084, 19.422], [5.091, 3.481, 21.761], [-0.152, 5.966, 23.536], [1.587, 2.007, 23.147], [2.826, 4.698, 16.111], [6.765, 3.672, 18.274], [7.106, 8.99, 18.205], [3.448, 4.889, 19.831], [-0.158, 9.847, 22.041], [-0.164, 0.712, 23.516], [8.593, 7.264, 23.161], [-0.147, 8.811, 18.338], [6.84, 4.599, 22.058], [3.457, 10.045, 19.844], [3.338, 3.155, 23.576], [-0.155, 8.41, 23.575], [8.337, 4.987, 15.91], [1.073, 7.254, 17.479], [1.223, 5.788, 16.334], [8.543, 2.581, 17.994], [1.171, 0.494, 13.556], [0.312, 1.86, 14.502], [4.401, 0.105, 14.908], [5.755, 2.923, 11.724], [5.038, 9.387, 10.633], [6.752, 2.227, 19.756], [8.857, 3.906, 14.545], [1.619, 9.869, 17.992], [3.694, 9.089, 14.44], [6.124, 2.842, 14.801], [3.758, 8.044, 15.865], [5.133, 8.103, 18.121], [6.438, 8.962, 16.169], [-0.231, 4.714, 16.471], [2.275, 1.356, 12.507], [8.663, 7.688, 17.929], [3.379, 9.101, 18.208], [5.67, 10.61, 16.148], [0.315, 4.032, 12.937], [4.776, 8.486, 13.173]]}, "run_times": ["melt and quench of 2 cells with the learned potential PET-MAD, 64 runs (168 atoms): 2,103 to 5,665 s each on 4 vCPUs (AMD EPYC, Intel Xeon).", "r²SCAN relaxation, 126 runs (168 atoms): 106 to 608 s each on 16 vCPUs (AMD EPYC, Intel Xeon).", "HSE06 single point, 4 runs (168 atoms): 455 to 755 s each on 16 vCPUs (AMD EPYC)."]}